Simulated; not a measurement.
{"formula": "Ca3MgSe4", "space_group": "P4/mmm", "property": "Seebeck coefficient against doping and temperature", "of": {"carriers": "electrons"}, "method": {"name": "Boltzmann equation at a constant relaxation time, on HSE06's bands with spin–orbit coupling, as our own script fitted them to its levels and r²SCAN's", "program": "The DFT code and BoltzTraP2 26.3.1", "known_error": "In our only tests with gaps over 1 eV in r²SCAN, on three oxides and TiCoSb, whose gaps reach 2.2 eV, it fell short of all 14 measured coefficients, typically by a third. Our checks add no k-points between the lines that a note describes, so a value can occasionally be off by several times what they show, above all where many bands cross near an edge, as in a supercell."}, "notes": ["Each mass is that of one parabolic band with as many electrons and the same conductivity or Seebeck coefficient.", "While one sign of carrier conducts, the coefficient depends on how the relaxation time changes with energy, and not on its length. The second set of values has scattering in proportion to the density of states, which in doped crystals missed measurements by more, nearly always falling short, and sometimes had the wrong sign.", "Doping only moves the Fermi level in the static crystal's bands, which is crude at 10²¹ per cm³. Phonon drag and polarons are left out, and whether the crystal can be so doped or so heated isn't calculated.", "The remaining notes are on the crystal's structure and ground state.", "The gap in r²SCAN+rVV10 is typically 20 to 30% too narrow, by our tests."], "caution": "Some of these results are doubtful; see the notes after them.", "structure": {"cell": {"a": 4.118, "c": 11.569}, "sites": [["Ca", "1a", 0, 0, 0], ["Ca", "2h", 0.5, 0.5, 0.2546], ["Mg", "1b", 0, 0, 0.5], ["Se", "1c", 0.5, 0.5, 0], ["Se", "1d", 0.5, 0.5, 0.5], ["Se", "2g", 0, 0, 0.2596]], "relaxed_in": "r²SCAN+rVV10", "starting_structure": "a calculated one, made by putting other elements into a structure from the Materials Project or the Crystallography Open Database and relaxing it with the learned potential PET-OMat"}, "values": {"net_doping_per_cm3": [1e+18, 1e+19, 1e+20, 1e+21], "seebeck_coefficient_microvolt_per_K": {"300 K": [-440, -245, -77, -32], "600 K": [-526, -330, -154, -65], "900 K": [-594, -397, -215, -96]}, "seebeck_coefficient_with_scattering_by_density_of_states_microvolt_per_K": {"300 K": [-408, -218, -51, 2], "600 K": [-481, -284, -93, -10], "900 K": [-523, -326, -134, -27]}, "seebeck_coefficient_by_axis_microvolt_per_K": {"a": {"300 K": [-441, -245, -74, -32], "600 K": [-521, -324, -144, -64], "900 K": [-584, -387, -203, -95]}, "c": {"300 K": [-397, -208, -255, -34], "600 K": [-694, -503, -322, -69], "900 K": [-740, -541, -331, -101]}}, "conductivity_over_relaxation_time_1e18_per_ohm_m_s": {"300 K": [0.068, 0.68, 6.5, 53], "600 K": [0.066, 0.66, 6.4, 52], "900 K": [0.063, 0.62, 6.1, 50]}, "conductivity_over_relaxation_time_by_axis_1e18_per_ohm_m_s": {"a": {"300 K": [0.1, 1.0, 9.7, 64], "600 K": [0.096, 0.96, 9.1, 63], "900 K": [0.088, 0.88, 8.3, 61]}, "c": {"300 K": [0.0037, 0.033, 0.27, 32], "600 K": [0.0058, 0.06, 0.98, 29], "900 K": [0.012, 0.12, 1.6, 27]}}, "fermi_level_above_the_conduction_band_bottom_eV": {"300 K": [-0.07, 0.0, 0.12, 0.42], "600 K": [-0.19, -0.07, 0.09, 0.41], "900 K": [-0.33, -0.15, 0.05, 0.39]}, "conductivity_mass_in_electron_masses": {"300 K": [0.41, 0.41, 0.43, 0.53], "600 K": [0.43, 0.43, 0.44, 0.55], "900 K": [0.45, 0.45, 0.46, 0.56]}, "seebeck_mass_in_electron_masses": {"300 K": [0.66, 0.65, 0.57, 1.1], "600 K": [0.65, 0.65, 0.68, 1.1], "900 K": [0.73, 0.73, 0.78, 1.1]}, "highest_power_factor_over_relaxation_time_1e10_W_per_m_K2_s": {"300 K": 6.1, "600 K": 22, "900 K": 46}, "doping_at_that_power_factor_per_cm3": {"300 K": 4e+20, "600 K": 1e+21, "900 K": 1e+21}, "seebeck_coefficient_at_that_power_factor_microvolt_per_K": {"300 K": -50, "600 K": -65, "900 K": -96}, "with_a_coefficient_of_at_least_100_microvolt_per_K": {"highest_power_factor_over_relaxation_time_1e10_W_per_m_K2_s": {"300 K": 5.0, "600 K": 20, "900 K": 46}, "doping_at_that_power_factor_per_cm3": {"300 K": 3e+19, "600 K": 3e+20, "900 K": 9e+20}, "seebeck_coefficient_at_that_power_factor_microvolt_per_K": {"300 K": -158, "600 K": -101, "900 K": -100}}, "gap_of_these_bands_eV": 2.8}, "ground_state": {"method": "r²SCAN+rVV10", "program": "dft", "energy_above_hull_meV_per_atom": 34, "magnetic_order": "none"}, "notes_on_the_results": {"notes": ["The bands are r²SCAN's, corrected by a fit to HSE06's own levels at 49 k-points. Near the edges the fit misses a point that is left out of it by about 5 meV, on average.", "The bands have a gap of 2.80 eV, against a gap of 2.34 eV in r²SCAN with spin–orbit coupling.", "Within 0.3 eV of their bottom, the conduction bands have minima at Γ (one valley), at M (one valley, shared by 2 bands, 0.17 eV higher) and at Γ (one valley, 0.21 eV higher). Valleys with a barrier of under 15 meV between them count as one. Where two bands cross, the interpolation can make the crossing look like a valley.", "The sums count the calculated bands' states within 1.2 eV of the band edges, with BoltzTraP2's limit on the Fermi function's argument (fd._FD_XMAX) set to 60. For the second set, our script finds the mean squared velocity at each energy in bins of 0.005 meV, on up to eight randomly shifted k-meshes.", "BoltzTraP2 interpolated the bands from 382 k-points that symmetry leaves distinct, and misses further points near the edges by about 1 meV. The crystal's lattice planes lie up to 11.6 Å apart, so each k-point near a band edge was put on a line of 16 across the zone, at right angles to those planes. As a check, the sums were repeated with lines of half as many, and with a Fourier series that is smoother from one line to the next, each time with other random shifts. That changes the given tables of Seebeck coefficients and conductivities by 2% or less, with a coefficient's size taken as at least 86 μV/K and at most 500.", "The values without an axis are for grains of all orientations side by side. It can conduct under 5% as well along c as it does at best, so the coefficient there is of little use.", "The highest power factor is sought among the dopings of 10¹⁷ to 10²¹ per cm³ that give the coefficient the carriers' own sign, and leave the Fermi level within 0.5 eV of the gap. At 600 and 900 K it is still rising at one of those limits. At 300, 600 and 900 K its coefficient is under 100 μV/K in size, so the carriers' own conduction of heat would leave a poor thermoelectric."]}, "run_times": {"this_property": ["r²SCAN single point, 2 runs (8 atoms): 3 s (50 k-points) and 5 s (196 k-points) on 4 vCPUs.", "r²SCAN single point with band energies, 3 runs (8 atoms, 50 k-points): from 4 s (bands at 5 k-points) to 6 s (bands at 7 k-points) on 4 vCPUs, summing to 16 s.", "r²SCAN+SOC single point with band energies, 3 runs (8 atoms, 50 k-points): from 9 s (bands at 30 k-points) to 11 s (bands at 44 k-points) on 16 vCPUs (AMD EPYC), summing to 31 s.", "r²SCAN+SOC single point with band energies (8 atoms, 50 k-points, bands at 6 k-points): 14 s on 4 vCPUs (AMD EPYC).", "Gaussian-process model of a hybrid's correction to the bands, 3 runs: 2 s each on 4 vCPUs (AMD EPYC), summing to 6 s.", "HSE06+SOC single point with band energies, 2 runs (8 atoms, 16 k-points, light settings): 54 s (bands at 24 k-points) and 56 s (bands at 19 k-points) on 16 vCPUs (AMD EPYC).", "r²SCAN+SOC single point with band energies, 3 runs (8 atoms, 50 k-points): from 25 s (bands at 95 k-points) to 27 s (bands at 94 k-points) on 16 vCPUs (Intel Xeon), summing to 79 s.", "BoltzTraP2, band interpolation and Boltzmann transport, 3 runs (8 atoms, 11 bands): from 22 s (207 irreducible k-points) to 29 s (382 irreducible k-points) on 4 vCPUs (AMD EPYC), summing to 74 s.", "BoltzTraP2, band interpolation and search for valleys (8 atoms, 11 bands, 104 irreducible k-points): 3 s on 4 vCPUs (AMD EPYC).", "Together these used 67 vCPU-minutes."]}}